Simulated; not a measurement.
{"formula": "Ca10Ge16B6O51", "space_group": "Pba2", "property": "relaxed structure and ground state", "method": {"name": "r²SCAN+D4", "program": "dft", "in_general": "The crystal is relaxed with density functional theory in a plane-wave PAW code, using r²SCAN+D4, with spin. That is r²SCAN, a meta-GGA functional, with the D4 correction for dispersion forces. DFT starts from a learned potential's guess (PET-MAD or PET-OMat) where that lies near the starting structure, and from the starting structure too where the guess goes far. A few collinear magnetic orders are tried wherever a moment survives, and the relaxation keeps the starting symmetry unless such an order lowers it. All this is at 0 K, for perfectly ordered crystals, without zero-point energy, spin–orbit coupling or a Hubbard U. D4 adds an attraction between pairs of atoms, whose strength goes by their elements, their numbers of neighbours and their estimated charges, and a term for triples. For many elements the pairs' strength can change abruptly with the number of neighbours, which put steps of up to 40 meV per atom in the energies of their measured crystals as we scaled the cells. Such steps turned up with Be, Na, Mg, K, Ca, Cr, Mn, Fe, Co, Ni, Rb, Sr, Tc, Ru, Pd, In, Sn, Cs, Ba, Eu, Re, Os, Tl and Pb, though seldom with some of them. Smaller ones, of up to about 7 meV per atom, also turned up with some of the other elements, most often Mo and W."}, "notes": ["The dispersion term of r²SCAN+D4 can change abruptly with an atom's number of neighbours. As we scaled measured crystals' cells, this put steps of up to 25 meV per atom in the energies of some with Ca. We didn't check this crystal or its elements' references for such a step. One could make its cell and energy wrong."], "values": {"volume_Å3_per_atom": 11.25, "density_g_per_cm3": 4.34, "formation_energy_eV_per_atom": -2.47, "band_gap_eV": 3.86, "least_direct_gap_eV": 3.92, "magnetic_order": "none"}, "structure": {"cell": {"a": 15.078, "b": 26.31, "c": 4.709}, "sites": [["Ca", "4c", 0.0068, 0.099, 0], ["Ca", "4c", 0.116, 0.7957, 0.0128], ["Ca", "4c", 0.1385, 0.6462, 1], ["Ca", "4c", 0.1467, 0.2235, 0.0143], ["Ca", "4c", 0.2453, 0.9245, 0.0315], ["Ge", "4c", 0.0091, 0.7155, 0.5137], ["Ge", "4c", 0.0411, 0.4225, 0.5216], ["Ge", "4c", 0.0806, 0.3463, 0.0216], ["Ge", "4c", 0.1072, 0.9942, 0.513], ["Ge", "4c", 0.1469, 0.5252, 0.518], ["Ge", "4c", 0.1886, 0.1296, 0.5202], ["Ge", "4c", 0.2153, 0.0494, 0.0202], ["Ge", "4c", 0.2148, 0.3232, 0.5257], ["B", "4c", 0.0197, 0.1782, 0.4805], ["B", "4c", 0.1237, 0.8811, 0.4901], ["B", "4c", 0.2007, 0.7229, 0.5526], ["O", "2a", 0, 0, 0.6789], ["O", "4c", 0.0016, 0.3823, 0.7909], ["O", "4c", 0.0059, 0.2285, 0.3239], ["O", "4c", 0.0176, 0.6678, 0.2563], ["O", "4c", 0.0251, 0.1813, 0.7744], ["O", "4c", 0.05, 0.854, 0.3612], ["O", "4c", 0.0565, 0.5556, 0.3538], ["O", "4c", 0.0679, 0.2888, 0.7883], ["O", "4c", 0.1031, 0.1583, 0.3306], ["O", "4c", 0.1064, 0.47, 0.6875], ["O", "4c", 0.1116, 0.401, 0.2507], ["O", "4c", 0.1109, 0.7184, 0.6986], ["O", "4c", 0.1113, 0.0413, 0.2491], ["O", "4c", 0.116, 0.9349, 0.3439], ["O", "4c", 0.1292, 0.8821, 0.7838], ["O", "4c", 0.1445, 0.0913, 0.7891], ["O", "4c", 0.1468, 0.3015, 0.2526], ["O", "4c", 0.1764, 0.3642, 0.7902], ["O", "4c", 0.1848, 0.9937, 0.7905], ["O", "4c", 0.1869, 0.5655, 0.7868], ["O", "4c", 0.2007, 0.7226, 0.2603], ["O", "4c", 0.2036, 0.8575, 0.3405], ["O", "4c", 0.2211, 0.5043, 0.2528], ["O", "4c", 0.2392, 0.7699, 0.699], ["O", "4c", 0.2451, 0.6033, 0.2529], ["O", "4c", 0.2475, 0.1784, 0.6961]], "relaxed_in": "r²SCAN+D4", "starting_structure": "a measured one from the Crystallography Open Database", "before_relaxation": {"space_group": "Pba2", "cell": {"a": 15.119, "b": 26.338, "c": 4.714}, "sites": [["Ca", "4c", 0.0071, 0.0986, 0], ["Ca", "4c", 0.1161, 0.7956, 0.0095], ["Ca", "4c", 0.138, 0.6457, 0.9988], ["Ca", "4c", 0.1468, 0.2235, 0.0119], ["Ca", "4c", 0.2459, 0.9247, 0.0261], ["Ge", "4c", 0.0088, 0.7155, 0.5107], ["Ge", "4c", 0.0412, 0.4223, 0.517], ["Ge", "4c", 0.0807, 0.3461, 0.018], ["Ge", "4c", 0.1074, 0.9942, 0.511], ["Ge", "4c", 0.147, 0.5252, 0.5138], ["Ge", "4c", 0.1885, 0.1293, 0.5162], ["Ge", "4c", 0.2154, 0.0493, 0.0168], ["Ge", "4c", 0.2147, 0.3232, 0.5212], ["B", "4c", 0.0198, 0.1785, 0.4807], ["B", "4c", 0.1249, 0.8808, 0.4898], ["B", "4c", 0.2007, 0.7227, 0.5388], ["O", "2a", 0, 0, 0.6728], ["O", "4c", 0.0018, 0.3822, 0.7872], ["O", "4c", 0.0064, 0.2285, 0.3211], ["O", "4c", 0.0176, 0.6677, 0.2529], ["O", "4c", 0.0253, 0.1812, 0.7718], ["O", "4c", 0.0499, 0.854, 0.3587], ["O", "4c", 0.057, 0.5561, 0.3537], ["O", "4c", 0.0675, 0.2891, 0.7823], ["O", "4c", 0.1031, 0.158, 0.3273], ["O", "4c", 0.1071, 0.47, 0.6805], ["O", "4c", 0.1112, 0.4007, 0.2461], ["O", "4c", 0.1114, 0.7183, 0.6914], ["O", "4c", 0.1118, 0.0413, 0.2458], ["O", "4c", 0.1161, 0.9351, 0.3399], ["O", "4c", 0.1291, 0.8822, 0.7827], ["O", "4c", 0.1448, 0.0909, 0.7845], ["O", "4c", 0.1466, 0.3016, 0.2507], ["O", "4c", 0.1763, 0.3639, 0.7859], ["O", "4c", 0.1844, 0.9942, 0.7861], ["O", "4c", 0.1877, 0.5651, 0.7825], ["O", "4c", 0.2009, 0.7224, 0.2555], ["O", "4c", 0.2032, 0.8576, 0.3379], ["O", "4c", 0.2208, 0.5046, 0.2487], ["O", "4c", 0.2399, 0.7699, 0.6934], ["O", "4c", 0.2451, 0.6028, 0.2493], ["O", "4c", 0.2478, 0.1779, 0.6922]]}}, "measured": ["The calculation began from the structure of COD 4326211 (Inorganic Chemistry, 2011, doi:10.1021/ic2008254)."], "notes_on_the_results": {"notes": ["Relaxed Ca₁₀Ge₁₆B₆O₅₁: space group Pba2, 166 atoms in the primitive cell, 11.25 Å³ per atom, 4.34 g/cm³", "Neighbours: Ca1 and Ca3 have 8 O (7 at 2.26 to 2.64 and 1 at 3.01 to 3.16 Å) [more O from 3.36 Å]. Ca2 has 8 O at 2.43 to 2.60 Å. Ca4 has 8 O at 2.34 to 2.58 Å. Ca5 has 8 O (7 at 2.28 to 2.47 and 1 at 3.01 Å). Ge1, Ge2, Ge4, Ge5, Ge6 and Ge8 have 4 O at 1.74 to 1.80 Å [GeO₄ tetrahedron, angles 102 to 122°]. Ge3 and Ge7 have 6 O at 1.86 to 1.91 Å [GeO₆ octahedron, angles 84 to 96°]. B1, B2 and B3 have 4 O at 1.38 to 1.58 Å. O1 has 2 Ge at 1.80 Å (129° apart) and 2 Ca at 3.01 Å. O2, O4, O8, O11, O13, O16, O17, O18, O19, O20, O23 and O25 have 2 Ge at 1.74 to 1.91 Å (119 to 126° apart) and 1 Ca at 2.26 to 2.48 Å. O3, O9, O12, O14, O22, O24 and O26 have 1 B at 1.52 to 1.58 Å, 1 Ge at 1.74 to 1.77 Å (B–O–Ge 120 to 127°) and 2 Ca at 2.36 to 2.64 Å. O5, O15 and O21 have 1 B at 1.38 to 1.39 Å and 3 Ca at 2.34 to 2.59 Å. O6 has 2 B at 1.45 and 1.46 Å (132° apart) and 2 Ca at 2.27 and 2.46 Å. O7 and O10 have 2 Ge at 1.76 to 1.77 Å (125 to 127° apart) and 1 Ca at 3.01 to 3.16 Å. The shortest Ca–B distance is 3.05 Å, Ge–Ge 3.14 Å, Ca–Ge 3.31 Å and Ca–Ca 3.33 Å.", "Formation energy: −2.470 eV per atom, from fcc Ca (space group Fm-3m), Ge (space group Fd-3m), α-rhombohedral B (space group R-3m) and O₂ molecules.", "Magnetism: no moments survive from a start with parallel spins.", "Band gap (r²SCAN+D4): 3.86 eV, indirect, from the zone-boundary point k = (0, 0, 0.5) to Γ. The least direct gap is 3.92 eV, at Γ. Here k is in the reciprocal axes of the conventional cell."]}, "run_times": {"this_calculation": ["The learned potential PET-MAD, first guess at the structure, which DFT may not use (166 atoms): 63 s on 4 vCPUs (Intel Xeon).", "r²SCAN+D4 single point, 2 runs (166 atoms): 2.6 min (24 k-points) and 2.6 min (8 k-points, spin-polarised) on 16 vCPUs (AMD EPYC).", "r²SCAN+D4 relaxation (166 atoms, 8 k-points, 5 steps): 4.1 min on 16 vCPUs (Intel Xeon).", "r²SCAN+D4 single point with band energies, 2 runs (166 atoms, 8 k-points): 4.3 min (bands at 23 k-points) and 10 min (bands at 27 k-points) on 16 vCPUs.", "Together these used 6.4 vCPU-hours."]}}